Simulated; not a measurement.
{"formula": "MoSe2", "space_group": "P6_3/mmc", "property": "point defect", "of": {"defect": "Ta on Mo's site"}, "method": {"name": "DD-RSH-CAM supercell at one k-point, with the atoms held where r²SCAN+rVV10 left them after a search in PBEsol, and corrected for its size", "program": "VASP 6.6.1, with our DFT code for the band gap and the permittivities, and pydefect 0.10.1 for the correction", "known_error": "Four deep acceptors' levels were 0.4 to 1.2 eV deeper than measured."}, "notes": ["Charges from +1 to −1 were calculated, in a supercell of 54 atoms whose images lie 9.9 Å apart. There, at one mean-value k-point, away from Γ, VASP relaxed nine defect structures with PBEsol, and then, with r²SCAN+rVV10, the best at each charge that the defect held. A relaxation stops, often at its first step in the second functional, once it is predicted to gain under 4 meV more in the first or 8 meV in the second, and that gain is counted. One that runs out of steps may have up to 50 meV left. The size correction (after Kumagai and Oba) uses a static permittivity of 6.5 to 16.3 by axis.", "VASP then ran DD-RSH-CAM on three of the defect's structures and on the perfect cell, with the atoms held. Those are the states that were stable in r²SCAN or might become so, and the hybrid hasn't tested any other charge. The valence-band top is the perfect cell's highest level, moved by r²SCAN's step from its k-point to the true top, and the gap of 1.4 eV is DD-RSH-CAM's by our DFT code. DD-RSH-CAM's share of exact exchange falls from 100% at short range to 8% at long range, which is the inverse of the crystal's electronic permittivity, and is half way between at 0.4 Å. Where a band edge is made of d levels whose shell isn't full, DD-RSH-CAM's gap can be far too wide: by 1 to 3 eV in the monoxides from MnO to NiO (Liu et al., 2020, J. Phys.: Condens. Matter 32, 015502). In our tests it is 0.7 eV too wide in TiO₂, whose shell is empty, and in LiCoO₂, whose cobalt has no moment, it is 6.5 eV where HSE06 gives 4.2.", "Where Ta has a partly filled d or f shell, its levels are less sure, since its structures and spins are r²SCAN's, and a hybrid too can misplace such a shell.", "Only the nearest neighbours are listed, so longer bonds may be left out.", "The remaining notes are on the crystal's structure and ground state.", "A real form can lie above another if it is made at high pressure or temperature. DFT can also misrank two forms, as r²SCAN puts rutile above anatase, and hcp Co above bcc."], "caution": "Some of these results are doubtful; see the notes after them.", "structure": {"cell": {"a": 3.309, "c": 13.224}, "sites": [["Mo", "2b", 0, 0, 0.25], ["Se", "4f", "1/3", "2/3", 0.1248]], "relaxed_in": "r²SCAN+rVV10", "starting_structure": "a calculated one from the Materials Project"}, "values": {"host_band_gap_eV": 1.45, "stable_charges": [0, -1], "further_charges_may_be_stable": true, "transition_levels": [{"charges": "0/-1", "above_valence_band_eV": null, "below_conduction_band_eV": null}]}, "ground_state": {"method": "r²SCAN+rVV10", "program": "our DFT code", "energy_above_hull_meV_per_atom": 6, "magnetic_order": "none"}, "notes_on_the_results": {"notes": ["The perfect crystal gains by a distortion that a defect or a carrier set off in another calculation, so it is probably unstable at 0 K, and these numbers are for the undistorted form.", "A carrier is widely spread in the hybrid. In so small a cell its exchange with itself and the size correction then make its level too deep, so that isn't settled. In our tests such acceptors came out 0.15 to 0.35 eV deeper than measured.", "A charge of +1 isn't counted, since its last carriers are probably the band's own, which only so small a cell holds near the defect.", "As the Fermi level rises through the gap, the defect's charge seems to go from +1 to 0, then −1. (+1/0) isn't settled, and came out 0.01 eV above the valence-band top and 1.43 eV below the conduction-band bottom. (0/−1) isn't settled, and came out 0.31 eV above the valence-band top and 1.13 eV below the conduction-band bottom.", "Counting from the valence-band top, the study from r²SCAN+rVV10's energies, in HSE06's gap of 1.5 eV, has (0/−1) shallow, about 0.09 eV from the valence-band top by a hydrogen-like model.", "At a charge of +1, it has 6 Se at 2.56 Å, where Mo had 6 Se at 2.53 Å. At a charge of 0, with one unpaired electron and 68% of the atoms' spin on six Mo, it has 6 Se at 2.56 Å, where Mo had 6 Se at 2.53 Å. At a charge of −1, it has 6 Se at 2.57 Å, where Mo had 6 Se at 2.53 Å.", "At a charge of +1 and 0 a carrier has a wide orbital, which in so small a cell gains up to 0.14 eV too much by exchange with itself, so it may be bound that much less.", "The remaining notes are on the crystal's structure and ground state.", "The crystal lies 6 meV per atom above another structure of this formula, one from the Materials Project in space group R3m.", "At its size, the gap in r²SCAN+rVV10 is typically 20 to 40% too narrow, by our tests, and can be under half the real one."]}, "run_times": {"this_property": ["Our DFT code, r²SCAN DFPT permittivity and Born charges with their ground state (6 atoms, 128 k-points, 128-point k-mesh for the density and further k-points of its own for the field's response): 27 s on 4 vCPUs (Intel Xeon 6975P-C).", "Our DFT code, RPA@r²SCAN dielectric matrix at one q-point with its ground state (6 atoms, 9 k-points, 1,126 empty bands, 150 eV screening cutoff): 11 s on 16 vCPUs (Intel Xeon).", "Our DFT code, DD-RSH-CAM single point (6 atoms, 128 k-points): 19 s on 16 vCPUs (AMD EPYC).", "Our DFT code, DD-RSH-CAM's screened stand-in single point with band energies (6 atoms, 128 k-points, bands at 3 k-points): 21 s on 16 vCPUs (AMD EPYC).", "Our DFT code, r²SCAN single point, 2 runs (6 atoms): 4 s (98 k-points) and 5 s (363 k-points) on 4 vCPUs (Intel Xeon).", "Our DFT code, r²SCAN single point with band energies, 4 runs (6 atoms): from 3 s (98 k-points, bands at 22 k-points) to 7 s (98 k-points, bands at 70 k-points) on 4 vCPUs, summing to 19 s.", "Our DFT code, HSE06 single point with band energies (6 atoms, 128 k-points, bands at 3 k-points): 32 s on 16 vCPUs (AMD EPYC).", "Our DFT code, r²SCAN DFPT Γ-point phonons, permittivity and Born charges with their ground state (6 atoms, 128 k-points, 128-point k-mesh for the density and further k-points of its own for the field's response): 53 s on 4 vCPUs (AMD EPYC).", "pydefect, finite-size charge corrections, 11 runs: 2 s each on 4 vCPUs (AMD EPYC), summing to 22 s.", "Its runs, timed or not, include those on the perfect crystal, and the semilocal search for the defect's structures."]}}